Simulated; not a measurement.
{"formula": "GdYCu2O2S2", "space_group": "P4mm", "property": "orbital make-up of the electronic states", "method": {"name": "r²SCAN, with Löwdin's projections of the states", "program": "our DFT code", "known_error": "In our tests on 61 crystals, our DFT code and VASP agreed within 0.05 eV on a centre and 1 point on a share nine times in ten, but another choice of orbitals often changes a share by 10 to 60% of itself, and typically moves a centre by 0.1 eV, or by 0.3 for an early metal's d and 0.7 for a metal's p."}, "notes": ["Our DFT code projects the states on free atoms' orbitals, made orthogonal by Löwdin's method, and our own script averages over energy, so counts and shares are approximate.", "A shell's centre is the mean energy of the middle 80% of its filled states, over all its element's atoms, and its marks are the means around their 10% and 90% points. Its count includes its share of the bonds, so a formally empty shell has one too.", "What a shell has below the lowest energy that is counted, as in the 2s bands of N, O and F, is left out, so its count can be short.", "r²SCAN puts Gd's filled 4f states about 3 eV too high, and its empty ones too low.", "Energies are from the valence-band top, and states are counted down to −12 eV. A shell may have gaps between its marks, so its centre is a mean and needn't be a level. Weight in a distant band can pull a mark far out, and the centre too.", "The shares of the highest filled and the lowest empty state are means over any states that are degenerate with them. Those within 0.3 eV can differ, since a flatter band nearby can outweigh that state.", "The d shells of Gd and Y are wide enough to take in part of the neighbours' states, so their weight in the filled states can be too high.", "These states are calculated without spin–orbit coupling, which would split Gd 4f.", "The remaining notes are on the crystal's structure and ground state.", "The gap in r²SCAN is typically 20 to 30% too narrow, by our tests.", "r²SCAN can choose the wrong magnetic order, or give one to a crystal that really has none."], "caution": "Some of these results are doubtful; see the notes after them.", "values": {"filled_shells": {"Gd 5d": {"electrons_per_atom": 1.3, "centre_eV": -4.22, "lower_mark_eV": -5.7, "upper_mark_eV": -1.9}, "Gd 4f": {"electrons_per_atom": 7.1, "centre_eV": -4.33, "lower_mark_eV": -4.7, "upper_mark_eV": -3.6}, "Y 4d": {"electrons_per_atom": 1.3, "centre_eV": -4.24, "lower_mark_eV": -5.6, "upper_mark_eV": -2.0}, "Cu 3d": {"electrons_per_atom": 9.8, "centre_eV": -2.11, "lower_mark_eV": -4.0, "upper_mark_eV": -0.8}, "O 2p": {"electrons_per_atom": 4.8, "centre_eV": -3.79, "lower_mark_eV": -5.1, "upper_mark_eV": -2.5}, "S 3p": {"electrons_per_atom": 4.9, "centre_eV": -3.91, "lower_mark_eV": -5.9, "upper_mark_eV": -0.7}}, "shares_within_0.3_eV_of_the_valence_band_top_percent": {"Cu 3d": 47, "S 3p": 46, "O 2p": 2, "Gd 5d": 1, "Y 4d": 1, "the rest": 2}, "shares_within_0.3_eV_of_the_conduction_band_bottom_percent": {"S 3p": 16, "Y 4d": 7, "Gd 5d": 3, "Gd 4f": 2, "O 2p": 1, "Cu 3d": 1, "the rest": 70}, "shares_of_the_highest_filled_state_percent": {"S 3p": 50, "Cu 3d": 44, "O 2p": 4, "Y 4d": 1, "Gd 5d": 1, "the rest": 1}, "shares_of_the_lowest_empty_state_percent": {"S 3p": 13, "Y 4d": 6, "Gd 5d": 2, "Gd 4f": 1, "Cu 3d": 1, "the rest": 78}}, "structure": {"cell": {"a": 3.826, "c": 8.363}, "sites": [["Gd", "1a", 0, 0, 0], ["Y", "1b", 0.5, 0.5, 0.2774], ["Cu", "2c", 0.5, 0, 0.6394], ["O", "2c", 0.5, 0, 0.1428], ["S", "1a", 0, 0, 0.468], ["S", "1b", 0.5, 0.5, 0.8123]], "relaxed_in": "r²SCAN", "starting_structure": "a calculated one from the Open Quantum Materials Database"}, "ground_state": {"method": "r²SCAN", "program": "our DFT code", "energy_above_hull_meV_per_atom": 27, "magnetic_order": "antiferromagnetic"}, "notes_on_the_results": {"notes": ["The rest of the states lies in shells that aren't named, such as most elements' outer s, or in no orbital, as between the atoms. At the conduction-band bottom it is so large that the named shells are a poor description. Most metals' empty p shells aren't projected on, so their neighbours' counts and shares take in part of that weight."]}, "run_times": {"this_property": ["Our DFT code, r²SCAN single point with density of states (16 atoms, 75 k-points, 700-point k-mesh for the density of states, spin-polarised): 57 s on 16 vCPUs (Intel Xeon)."]}}